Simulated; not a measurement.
{"molecule": "BMe2(OiPr)", "what": "The cross section and rate for the ionisation of isopropoxydimethylborane by electrons, with its polarisability, in the gas", "formula": "C5H13BO", "ligands": {"Me": "methyl", "OiPr": "isopropoxo"}, "about": "Each species is calculated as one molecule in vacuum, in its lowest form found. Molecules are chosen to fill series, and some have never been made.", "series": ["The ions of MMe2(OiPr), in the gas", "The ions of B(OiPr)X2, in the gas", "The ions of BMe2X, in the gas", "The ions of BMeₙ(OiPr), in the gas", "The ions of BMe₃₋ₙ(OiPr)ₙ, in the gas"], "method": {"structure": "The lowest form found of the neutral, a singlet, from starts that the learned potential OrbMol-v2 proposed. It was relaxed in ωB97X-D3(BJ), in PySCF.", "cross_section": "The binary-encounter-Bethe (BEB) model of Kim and Rudd (Phys. Rev. A 50, 3954), a formula with no fitted constant, on the binding and kinetic energies of Hartree–Fock orbitals from PySCF 2.15.1. Those are in def2-TZVP. The level with the largest share (97%) of the orbital that ωB97X-D3(BJ)'s ion lacks is moved to ωB97M-V's vertical ionisation energy, as is any that lies above that, and the others keep Hartree–Fock's energies, which are often too deep. The rates depend strongly on those levels, so they're rougher than the peak. It's the total over all the ions that a collision gives, but leaves out excitation followed by autoionisation. Orbitals of like energies are listed together.", "on_G₀W₀'s_levels": "The same sum, on ωB97X-D3(BJ)'s orbitals in that basis, with their binding energies from PySCF's G₀W₀ (density-fitted, by analytic continuation), and with no level moved. Each estimates a band of the photoelectron spectrum, without spin–orbit coupling, though beyond about 20 eV a real band often breaks up into satellites. Levels that DFT puts deeper than 40 eV only keep DFT's energies, and are marked so. A level's make-up is Löwdin's, in the free atoms' orbitals.", "dipole_and_polarisability": "ωB97M-V without its VV10 term, in PySCF, with all electrons in x2c-TZVPPall and diffuse functions. The polarisability is the electronic part alone, from the dipole in small static fields."}, "checks_against_measurements": ["On 13 measured peak cross sections of main-group molecules (etchants, CO2 and halides of Si, Ga, Ge and Sn), BEB on Hartree–Fock's levels is off by a mean of 1.54 Å² (20.6%), and it misses the limits that were set beforehand (20% in values, 50% in their differences, and 85% of those with the right sign). Its mean signed error is -9.8%, and its largest is 3.71 Å². Its differences between related molecules are 38% off, and 10 of the 11 that are clearly not zero have the right sign. On those 13, BEB on G₀W₀'s levels is off by 22.7%, and misses the limits too. On 7 more (alcohols, oxides of nitrogen and C2H2), which are too few to judge, the two are off by 12.5% and 20.6%, or 16.1% and 19.5% with a rough value for SiMe4.", "The rates, and the cross sections away from the peak, aren't checked.", "On 240 measured photoelectron bands up to 20 eV, of 50 small closed-shell molecules with no metal (matched in order), G₀W₀ is off by a mean of 0.24 eV (1.6%) and at most 1.0 eV, which passes the limit of 3% that was set beforehand. On 58 measured first bands of closed shells, many with heavy atoms, G₀W₀ is off by a mean of 0.15 eV (1.3%) and at most 0.5 eV, which passes the limit of 3% that was set beforehand. Radicals' aren't checked.", "On 16 measured polarisabilities (of hydrides, halides, three metallocenes and OsO4), ωB97M-V is off by a mean of 0.31 Å³ (3.6%), which passes the limit of 6% that was set beforehand, as do its trends. It had no case like this one, so this counts as unchecked."], "vertical_ionisation_energy_eV": {"ωB97M-V": 10.16, "PBE0-D3(BJ)": 9.87, "r²SCAN-D4": 9.61, "B2GP-PLYP-D3(BJ)": 10.12, "CCSD(T)": 10.34}, "Hartree–Fock_orbitals_[binding_eV,kinetic_eV,electrons]": [[11.5, 41.3, 2, "moved to the ionisation energy"], [12.2, 47.8, 2], [12.8, 37.1, 2], [13.8, 33.6, 4], [14.0, 33.1, 2], [14.3, 26.3, 2], [14.8, 27.9, 6], [15.3, 29.4, 2], [15.9, 31.5, 2], [16.7, 37.1, 2], [17.0, 32.8, 2], [19.4, 39.8, 2], [21.9, 41.3, 2], [24.9, 33.7, 2], [25.7, 34.3, 4], [28.5, 39.7, 2], [37.0, 69.4, 2], [206.8, 296.6, 2], [305.3, 435.9, 10], [559.2, 794.3, 2]], "BEB_cross_section_Å²": {"12 eV": 0.204, "15 eV": 1.14, "20 eV": 4.77, "30 eV": 10.4, "50 eV": 15.4, "70 eV": 16.6, "100 eV": 16.4, "200 eV": 13.2, "500 eV": 7.79, "1000 eV": 4.73}, "its_peak": {"eV": 78, "Å²": 16.7}, "BEB_rate_coefficient_for_Maxwellian_electrons_m³_per_s": {"kT = 2 eV": {"value": 1.9e-16, "with_the_methods'_highest_and_lowest_ionisation_energies": [1.8e-16, 2.3e-16]}, "kT = 3 eV": {"value": 2e-15, "with_the_methods'_highest_and_lowest_ionisation_energies": [2e-15, 2.2e-15]}, "kT = 5 eV": {"value": 1.6e-14, "with_the_methods'_highest_and_lowest_ionisation_energies": [1.6e-14, 1.7e-14]}, "kT = 10 eV": {"value": 1e-13, "with_the_methods'_highest_and_lowest_ionisation_energies": [1e-13, 1e-13]}}, "on_G₀W₀'s_levels": {"G₀W₀_levels_[binding_eV,kinetic_eV,electrons,make-up]": [[10.5, 45.5, 2, "47% C 2p, 27% O 2p"], [11.1, 51.1, 2, "49% O 2p, 32% C 2p"], [11.9, 39.1, 2, "50% C 2p, 26% H 1s"], [13.0, 34.3, 6, "53% C 2p, 32% H 1s"], [13.6, 26.7, 2, "58% C 2p, 39% H 1s"], [14.1, 29.0, 6, "57% C 2p, 33% H 1s"], [14.4, 28.7, 2, "53% C 2p, 29% H 1s"], [14.7, 30.7, 2, "55% C 2p, 20% H 1s"], [15.3, 34.9, 2, "50% C 2p, 24% O 2p"], [15.8, 31.9, 2, "61% C 2p, 20% H 1s"], [17.7, 38.1, 2, "43% C 2p, 29% O 2p"], [19.8, 43.0, 2, "27% C 2s, 25% H 1s"], [22.0, 34.6, 2, "48% C 2s, 33% H 1s"], [22.7, 35.1, 4, "48% C 2s, 32% H 1s"], [24.9, 41.2, 2, "53% C 2s, 21% H 1s"], [31.4, 69.4, 2, "61% O 2s"], [186.4, 296.1, 2, "99% B 1s", "DFT's"], [279.4, 435.5, 10, "99% C 1s", "DFT's"], [522.9, 793.8, 2, "100% O 1s", "DFT's"]], "BEB_cross_section_Å²": {"12 eV": 0.217, "15 eV": 1.7, "20 eV": 5.92, "30 eV": 12.2, "50 eV": 17.4, "70 eV": 18.6, "100 eV": 18.1, "200 eV": 14.4, "500 eV": 8.48, "1000 eV": 5.14}, "its_peak": {"eV": 76, "Å²": 18.6}, "BEB_rate_coefficient_for_Maxwellian_electrons_m³_per_s": {"kT = 2 eV": 2.5e-16, "kT = 3 eV": 2.6e-15, "kT = 5 eV": 2e-14, "kT = 10 eV": 1.2e-13}, "agreement": "Its first level, at 10.54 eV, is 4% above ωB97M-V's vertical ionisation energy. Its peak is 11% above that on Hartree–Fock's levels, and its rate at kT = 3 eV is 27% above theirs."}, "in_ωB97M-V": {"dipole_moment_D": 1.42, "mean_polarisability_Å³": 12.3}, "atoms_in_ωB97X-D3(BJ)_Å": "B 0.000 0.000 0.000; C 1.136 -0.435 1.006; H 1.084 0.162 1.933; H 0.978 -1.482 1.319; H 2.149 -0.348 0.585; C -1.524 0.040 0.442; H -1.878 1.086 0.495; H -2.192 -0.476 -0.267; H -1.678 -0.404 1.437; C 0.190 1.845 -3.101; C -0.495 0.748 -2.298; C -0.845 -0.468 -3.147; O 0.403 0.349 -1.255; H -0.467 2.201 -3.910; H 0.442 2.698 -2.454; H 1.122 1.464 -3.548; H -1.416 1.155 -1.848; H 0.069 -0.900 -3.583; H -1.527 -0.188 -3.966; H -1.336 -1.243 -2.538", "run_times": ["ωB97X-D3(BJ) relaxations of a neutral species, with its vibrations, and its single points in four functionals and with spin–orbit coupling, and its ions at that structure, its Hartree–Fock orbitals and its dipole in small fields, in PySCF (20 atoms): 685 s on 8 vCPUs (AMD EPYC).", "ωB97X-D3(BJ) single points of a neutral and its cation, with the neutral's Hartree–Fock orbitals and G0W0 levels, in PySCF (20 atoms): 75 s on 8 vCPUs (AMD EPYC)."]}